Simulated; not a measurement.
{"formula": "Cu2TiS4", "space_group": "Imma", "property": "surface energy and work function", "of": {"face": "(1 0 1)", "terminations": ["half a plane of S, with Cu at 0.75 Å beneath it as cut", "half a plane of S, with S at 0.14 Å beneath it as cut"]}, "method": {"name": "r²SCAN on a slab", "program": "dft", "known_error": "In our r²SCAN tests, work functions were 0.2 eV too low on average and up to 0.7 (37 faces of 16 crystals), and five elements' mean surface energies within 21% of measurement; compounds' are untested."}, "notes": ["The surface stress is rough: in our test on one face of a metal, it went from 0.8 to 1.9 N/m with the mesh and the thickness.", "The cut leaves half of one plane on each side, and a face that ends in a whole plane can have very different values.", "The cut breaks 9.1 Cu–S (2.26 to 2.90 Å) and 6.8 Ti–S (2.37 to 2.53 Å) bonds per nm², for the two new faces together.", "The slab's two sides differ, so its energy and stress are their means, and any pair of numbers is in the order of the terminations.", "The slab is bare and stoichiometric. A learned potential (PET-OMat) chose its cut and starting positions, from which r²SCAN relaxed it, with its middle held. A reconstruction may have been missed, and no other thickness was tried.", "The remaining notes are on the crystal's structure and ground state.", "r²SCAN puts Cu's and Ag's filled d levels too high, so such a compound's gap is typically 0.6 to 1.1 eV too narrow, and can close."], "caution": "Some of these results are doubtful; see the notes after them.", "structure": {"cell": {"a": 6.658, "b": 6.868, "c": 10.884}, "sites": [["Cu", "4a", 0, 0, 0], ["Cu", "4e", 0, 0.25, 0.6007], ["Ti", "4c", 0.25, 0.25, 0.25], ["S", "8h", 0, 0.0055, 0.2667], ["S", "8i", 0.2227, 0.25, 0.0186]], "relaxed_in": "r²SCAN", "starting_structure": "a calculated one from the Alexandria database", "slab": {"atoms": 56, "thickness_A": 11.4, "surface_cell": {"a": 7.25, "b": 12.12, "gamma": 93.5}}}, "values": {"mean_surface_energy_J_per_m2": 0.61, "work_function_eV": [5.8, 5.78], "mean_tensile_surface_stress_averaged_over_directions_N_per_m": 0.3, "outer_atoms_move_out_from_slab_middle_A": [{"S": 0.33}, {"S": 0.45}]}, "ground_state": {"method": "r²SCAN", "program": "dft", "energy_above_hull_meV_per_atom": 46, "magnetic_order": "none"}, "notes_on_the_results": {"notes": ["Relaxing forms new S–S bonds of 2.07 Å.", "It moves S atoms by up to 1.8 Å, so the values are of a face that has rearranged, and may no longer end as it was cut."]}, "run_times": {"this_property": ["The learned potential PET-OMat, first guess at the structure, which DFT may not use (14 atoms): 18 s on 4 vCPUs (AMD EPYC).", "The learned potential PET-OMat, screening and relaxations of candidate slabs, 3 runs (at most 112 atoms): from 2.1 min (1 face) to 14 min (12 faces) on 16 vCPUs (AMD EPYC), summing to 18 min.", "r²SCAN relaxation in a fixed cell (28 atoms, 36 k-points, cell with vacuum, 5 steps): 2.1 min on 4 vCPUs (Intel Xeon 6975P-C).", "r²SCAN relaxation in a fixed cell, 4 runs (56 atoms, cell with vacuum): from 83 s (18 k-points, 6 steps) to 2.9 min (20 k-points, 6 steps) on 16 vCPUs, summing to 8.5 min.", "r²SCAN single point, 3 runs: from 2.3 min (14 atoms, 864 k-points) to 7.2 min (28 atoms, 72 k-points, cell with vacuum) on 4 vCPUs, summing to 16 min.", "r²SCAN single point (28 atoms, 480 k-points): 6 s on one H100 GPU.", "r²SCAN single point, 6 runs: from 1.8 min (56 atoms, 45 k-points, cell with vacuum) to 5.0 min (28 atoms, 480 k-points) on 16 vCPUs (Intel Xeon), summing to 17 min.", "Together these used 13 vCPU-hours and 6 s of an H100.", "These runs were for 5 cuts of its faces together."]}}